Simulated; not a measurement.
{"title": "Diffusion of In through V₂N, by V vacancies", "series": ["Guests in V₂N, on the V site", "In in conducting nitrides, on a metal's site"], "method": "Plane-wave PAW DFT in our DFT code, in a neutral periodic cell of the ideal crystal, of fixed size, at 0 K, with no zero-point energy or spin–orbit coupling. The learned potential PET-MAD-S 1.6 proposed starting structures, and gives none of the values. r²SCAN relaxed them with quicker settings: a 2×2×2 k-mesh, a smearing of 0.2 eV, coarser grids, larger cores for a host's late metals, and plane waves that fade out around 390 eV. r²SCAN's energies are single points at those structures, on a 6×6×6 mesh (interpolated from a coarser one) with that cutoff at 510 eV and a search for lower electronic and magnetic states, and are extrapolated from a smearing of 0.1 eV to none. PBEsol, RPBE and optB86b-vdW gave single points on the coarse mesh, with spin only where r²SCAN has moments and with those structures stretched to each one's own lattice, and take r²SCAN's correction for the mesh.", "search": "The potential found 29 forms and tried 117 paths between them. r²SCAN then made 23 relaxations, screened the saddles that could matter by single points, and made 31 climbing-image elastic bands, from bent starts. No saddle's vibrations were calculated. The search allows one vacancy, within 5.0 Å of the guest, and at most one host atom on a wrong site, so it leaves out clusters of vacancies. This is diffusion through the perfect lattice, while in a real film grain boundaries are often much faster.", "definitions": "The migration barrier is the highest saddle of the lowest path found on which the guest can travel without end, over the defect's lowest form. The pair has to travel as a whole, so the vacancy must also get round the guest, or leave it and come back. A binding energy is positive where the two attract. The activation energies are the highest saddle over the lone guest on its site, with and without the cost of making the vacancy, and hold at low temperature while few guests are paired. But where a vacancy costs less than the binding energy, most guests on these sites are paired in equilibrium, so the one with equilibrium vacancies counts from the pair, and equals the migration barrier. Clusters aren't allowed for. A guest that prefers another sort of site has to pay that difference too. A removed host atom goes to a reservoir at either of two limits. Each is where the host meets that pure element (body-centred cubic V; N₂ gas) or, if that comes first, where the other element's vacancies cost nothing. Each method has its own limits, which are named as in r²SCAN. These are outer bounds, which ignore antisites, the host's other compounds and any that the guest would form. A relaxation volume is by how much the defect would swell the crystal at a fixed shape (which the bulk modulus also assumes), and directions are on the conventional cell's three axes.", "known_errors": "Against measurements, the main method's activation energies with equilibrium vacancies, taken at a pure element's chemical potential or midway between the two and not at these records' narrower limits, were 51% off on average (2.25 eV, and at worst 101% too high, for Mo in MoSi₂) for 10 cases in TiC, ZrC, NbC, NiAl, MoSi₂, TiSi₂, CoSi₂ and TiN, and 9 were too high. That misses our mark for the values. The other functionals erred alike. The cell's size and the search's limits explain a part. The rest, which wasn't tested, is probably that real samples are off stoichiometry, and diffuse by clusters of defects or along boundaries. So diffusion in a real film may be many decades faster. The barrier wasn't checked apart from the other terms. In tests, a final mesh 1.6 times as dense moved 9 barriers by 0.01 eV on average (0.4% of their size, and 0.03 eV at most), and 21 vacancies' formation energies by 0.03 eV on average (1.4% of their size, and 0.13 eV at most). Cells of twice the size moved 14 barriers by 0.09 eV on average (3.0% of their size, and 0.39 eV at most), and 12 vacancies' formation energies by 0.07 eV on average (2.3% of their size, and 0.29 eV at most). VASP in our DFT code's place moved 7 barriers by 0.01 eV on average (0.3% of their size, and 0.02 eV at most), and 4 vacancies' formation energies by 0.01 eV on average (0.3% of their size, and 0.02 eV at most). The search can miss a lower path or form. Of 53 routes that a test searched again, twice as hard and with other potentials, 4 ended with a saddle or a resting form over 0.1 eV lower, and 2 with one that much higher, by up to 23% of the barrier. Binding energies are less sure in proportion. The denser mesh moved 7 of them by 0.03 eV on average (9% of their size, and 0.06 eV at most), and the larger cells moved 10 by 0.04 eV (10%, and 0.14 eV at most).", "doubts": ["Some of these results are doubtful; see the notes after them."], "host": {"name": "V₂N", "structure": "ε-Fe₂N type, a hexagonal metal with half its octahedral holes filled", "space_group": "P-31m (162)", "r²SCAN lattice constants, Å": [4.876, 4.876, 4.515], "r²SCAN bulk modulus, GPa": 287, "supercell": "108 sites, at least 10.75 Å from their images", "formation energy, eV per atom": {"r²SCAN": -1.1, "PBEsol": -1.12, "RPBE": -0.85, "optB86b-vdW": -1.1}, "r²SCAN mean Bader charges, e": {"V": 0.89, "N": -1.79}, "r²SCAN chemical potentials, in eV from the pure elements'": {"V-rich": {"V": 0.0, "N": -3.29}, "N-rich": {"V": -1.64, "N": 0.0}}}, "values": {"migration barrier, eV": {"r²SCAN": 3.04, "PBEsol": 3.21, "RPBE": 3.01, "optB86b-vdW": 3.14}, "vacancy's formation energy, eV": {"against pure V": {"r²SCAN": 2.77, "PBEsol": 3.0, "RPBE": 2.48, "optB86b-vdW": 2.88}, "V-rich": {"r²SCAN": 2.77, "PBEsol": 3.0, "RPBE": 2.48, "optB86b-vdW": 2.88}, "N-rich": {"r²SCAN": 1.13, "PBEsol": 1.31, "RPBE": 1.21, "optB86b-vdW": 1.23}}, "activation energy with equilibrium vacancies, eV": {"V-rich": {"r²SCAN": 4.98, "PBEsol": 5.34, "RPBE": 4.65, "optB86b-vdW": 5.1}, "N-rich": {"r²SCAN": 3.33, "PBEsol": 3.66, "RPBE": 3.37, "optB86b-vdW": 3.45}}, "binding energy of the lowest pair, eV": {"r²SCAN": 0.83, "PBEsol": 0.87, "RPBE": 0.85, "optB86b-vdW": 0.92}, "activation energy at a fixed concentration of vacancies, eV": {"r²SCAN": 2.21, "PBEsol": 2.34, "RPBE": 2.16, "optB86b-vdW": 2.22}, "r²SCAN binding energy of a pair 4.87 Å apart, partly with the quicker settings, eV": 0.05, "the path's highest hop that moves the guest": {"in which": "an atom of V moves 2.73 Å and the guest moves 1.34 Å", "its top over the lowest pair, eV": {"r²SCAN": 3.01, "PBEsol": 3.2, "RPBE": 2.97, "optB86b-vdW": 3.11}}, "directions": "That barrier is for travel along [0 0 1] or any equivalent. A vacancy that goes further than 5.0 Å from the guest wasn't tried, and might open more directions at that barrier.", "migration barrier in all three dimensions (an upper bound), eV": {"r²SCAN": 3.07, "PBEsol": 3.25, "RPBE": 3.02, "optB86b-vdW": 3.16}, "agreement": "r²SCAN, PBEsol, RPBE and optB86b-vdW put the migration barrier from 3.01 to 3.21 eV, a spread of 7% of r²SCAN's value."}, "rates": {"about": "Each is log₁₀ of a rate in s⁻¹, as ν exp(−E/kT) with that functional's energy. ν is 5.5 THz, the frequency in a sine-shaped well of the limiting hop's r²SCAN height, length and mass. That leaves out the entropy and the number of equivalent hops, which can add two or more decades, and an error of 0.1 eV is 0.75 decades at 400 °C.", "one pair's passages over the highest saddle": {"100 °C": {"r²SCAN": -28.3, "PBEsol": -30.6, "RPBE": -27.9, "optB86b-vdW": -29.6}, "400 °C": {"r²SCAN": -10.0, "PBEsol": -11.3, "RPBE": -9.8, "optB86b-vdW": -10.7}, "800 °C": {"r²SCAN": -1.5, "PBEsol": -2.3, "RPBE": -1.4, "optB86b-vdW": -2.0}}}, "the lowest form, in r²SCAN": {"form": "The guest lies off the sites, 1.28 Å from the nearest. Empty or shared sites: N (1.3 Å from the guest), V (1.3 Å from the guest), V (1.5 Å from the guest). An atom of N (3.7 Å from the guest) lies off the sites, 1.93 Å from an atom of V.", "guest's nearest atoms' distances, Å": {"V": [2.56, 2.58, 2.66, 2.66, 3.01, 3.13, 3.16, 3.26], "N": [2.73, 2.84, 3.25]}, "guest's Bader charge, e": -0.24, "guest's Bader volume, Å³": 21.4, "guest's moment, μB": 0.0, "relaxation volume, Å³": 7.0, "atoms around the guest (x y z from it, Å)": "V -1.81 1.35 -1.20; V 1.87 1.35 1.16; V 1.75 -1.62 1.19; V -1.65 -1.60 -1.34; N 0.07 -1.57 2.23; N 0.02 -1.56 -2.38; V -0.77 2.75 0.97; V 0.88 2.75 -1.20; V -0.72 -2.91 1.02; N -2.40 -0.14 2.20; V 0.81 -2.91 -1.20; N 2.51 -0.13 2.24; N -2.41 -0.11 -2.37; N 2.51 -0.12 -2.36; V 0.85 -0.19 3.36"}, "the highest saddle, in r²SCAN": {"on a hop in which": "an atom of V moves 2.73 Å", "that atom's nearest atoms' distances, Å": {"N": [1.93, 2.06, 2.13], "V": [2.3, 2.45]}, "guest's nearest atoms' distances, Å": {"N": [2.21, 2.23, 2.28], "V": [2.73, 2.73, 2.77, 2.8, 2.81, 2.86, 2.86]}, "guest's Bader charge, e": 0.38, "guest's Bader volume, Å³": 16.0, "guest's moment, μB": 0.0, "relaxation volume, Å³": 7.7, "atoms around the guest (x y z from it, Å)": "N -0.90 -1.52 -1.33; N -1.00 1.55 1.27; N 1.77 0.10 -1.44; V 2.34 1.40 -0.01; V 0.74 1.39 2.23; V 0.77 -1.47 2.22; V -1.72 -0.03 2.21; V 2.42 -1.41 -0.11; V -0.08 -2.86 -0.09; V -0.09 2.86 0.08; V -2.53 1.38 0.01; V -2.48 -1.46 -0.06; V 0.81 -1.43 -2.37; V -1.71 -0.09 -2.38; N 1.49 2.84 -1.04; N 1.57 -2.83 1.05"}, "path": {"about": "Energies here are r²SCAN's with the quicker settings, over form A, which is the lowest with the final ones. These hops can be repeated without end, and each round advances the guest by 4.51 Å along [0 0 1] on average.", "forms": {"A": {"energy, eV": 0.0, "form": "The guest lies off the sites, 1.28 Å from the nearest. Empty or shared sites: N (1.3 Å from the guest), V (1.3 Å from the guest), V (1.5 Å from the guest). An atom of N (3.7 Å from the guest) lies off the sites, 1.93 Å from an atom of V."}, "B": {"energy, eV": 1.35, "form": "The guest is on a site of V, 0.59 Å from its centre. Empty or shared sites: N (1.5 Å from the guest), V (2.2 Å from the guest). An atom of N (2.4 Å from the guest) lies off the sites, 1.79 Å from an atom of V."}, "C": {"energy, eV": 0.02, "form": "The guest is on a site of V, 0.63 Å from its centre. Empty or shared sites: N (1.5 Å from the guest), V (2.2 Å from the guest). An atom of N (3.0 Å from the guest) lies off the sites, 1.93 Å from an atom of V."}, "D": {"energy, eV": 0.35, "form": "The guest lies off the sites, 1.43 Å from the nearest. Empty sites: V (1.4 Å from the guest), V (1.4 Å from the guest)."}, "E": {"energy, eV": 0.8, "form": "The guest is on a site of V, 0.12 Å from its centre. Empty site: V (4.8 Å from the guest)."}, "F": {"energy, eV": 0.55, "form": "The guest is on a site of V, 0.22 Å from its centre. Empty site: V (2.6 Å from the guest)."}, "G": {"energy, eV": 0.84, "form": "The guest is on a site of V, 0.12 Å from its centre. Empty site: V (4.9 Å from the guest)."}, "H": {"energy, eV": 0.73, "form": "The guest is on a site of V, 0.09 Å from its centre. Empty site: V (2.8 Å from the guest)."}}, "hops": [{"from": "A", "to": "B", "in which": "an atom of N moves 2.03 Å", "top, eV": 2.04}, {"from": "B", "to": "C", "in which": "an atom of N moves 1.76 Å", "top, eV": 1.84}, {"from": "C", "to": "D", "in which": "an atom of N moves 2.98 Å", "top, eV": 1.84}, {"from": "D", "to": "E", "in which": "an atom of V moves 2.73 Å and the guest moves 1.34 Å", "top, eV": 3.08}, {"from": "E", "to": "F", "in which": "an atom of V moves 2.64 Å", "top, eV": 2.68}, {"from": "F", "to": "G", "in which": "an atom of V moves 2.79 Å", "top, eV": 3.08}, {"from": "G", "to": "H", "in which": "an atom of V moves 2.73 Å", "top, eV": 3.09}, {"from": "H", "to": "H", "in which": "the guest moves 2.87 Å", "top, eV": 1.48}, {"from": "H", "to": "G", "in which": "an atom of V moves 2.73 Å", "top, eV": 3.09}, {"from": "G", "to": "F", "in which": "an atom of V moves 2.79 Å", "top, eV": 3.08}, {"from": "F", "to": "E", "in which": "an atom of V moves 2.64 Å", "top, eV": 2.68}, {"from": "E", "to": "D", "in which": "an atom of V moves 2.73 Å and the guest moves 1.34 Å", "top, eV": 3.08}, {"from": "D", "to": "C", "in which": "an atom of N moves 2.98 Å", "top, eV": 1.84}, {"from": "C", "to": "B", "in which": "an atom of N moves 1.76 Å", "top, eV": 1.84}, {"from": "B", "to": "A", "in which": "an atom of N moves 2.03 Å", "top, eV": 2.04}]}, "notes_on_the_results": {"doubts": ["The host's atoms are arranged otherwise in the lowest pair than round the lone vacancy. The other methods take r²SCAN's choice for each, which may itself make their binding energies differ."]}, "run_times": ["r²SCAN relaxation of the perfect supercell, in our DFT code (108 atoms): 55 s on 16 vCPUs (AMD EPYC).", "r²SCAN single points at the full cutoff, on the fine mesh with a search for lower electronic states, and on the coarse mesh, in our DFT code, 2 runs (107 to 108 atoms): 657 to 684 s each on 16 vCPUs (AMD EPYC).", "single points in PBEsol, RPBE, optB86b-vdW, in our DFT code, 2 runs (107 to 108 atoms): 103 to 105 s each on 8 vCPUs (AMD EPYC).", "relaxations of a reference crystal or molecule in each functional, in our DFT code, 8 runs (1 to 9 atoms): 8 to 49 s each on 8 vCPUs (AMD EPYC).", "a search for forms and paths with the learned potential PET-MAD-S 1.6, which only proposes structures (107 atoms): 1,183 s on 8 vCPUs (Intel Xeon).", "a stretch of the search for the lowest path, which is many r²SCAN relaxations and elastic bands, in our DFT code (107 atoms): 586 s on one H100.", "r²SCAN single points at the full cutoff, on the fine mesh with a search for lower electronic states, and on the coarse mesh, in our DFT code, 8 runs (107 to 108 atoms): 35 to 54 s each on one H100.", "single points in PBEsol, RPBE, optB86b-vdW, in our DFT code, 2 runs (107 to 108 atoms): 10 to 125 s each on one H100.", "a search for single sites' forms with the learned potential PET-MAD-S 1.6, which only proposes structures, 2 runs (107 to 108 atoms): 78 to 533 s each on 4 vCPUs (AMD EPYC, Intel Xeon).", "r²SCAN relaxations of one site, in our DFT code, 2 runs (107 to 108 atoms): 90 to 436 s each on 8 vCPUs (AMD EPYC, AMD EPYC 9755)."]}